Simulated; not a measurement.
{"formula": "Ra2PtH4", "space_group": "I4/mmm", "property": "refractive index and optical absorption", "method": {"name": "r²SCAN by independent particles, moved to HSE06's gap, without excitons, local fields, phonons or spin–orbit coupling", "program": "dft", "known_error": "In our tests on 54 crystals with direct gaps over 1.2 eV, it missed the refractive index measured below the gap by 3% on average, while Abbe numbers were about a quarter too high, and absorption near the edge was often only half the measured."}, "notes": ["The onsets share the error of HSE06's gap. In our tests on nine compounds of Pd, Pt or Ir without moments, none an oxide, fluoride or chloride, HSE06 missed the measured gap by 0.3 eV on average, either way.", "Coordinates of k are in the reciprocal axes of the conventional cell.", "The remaining notes are on the crystal's structure and ground state.", "Nearly all the compounds of Ra from which the hull is built are copies of like elements' compounds, so a missing competing phase is likelier than usual.", "The gap in r²SCAN is typically 20 to 30% too narrow, by our tests.", "With spin–orbit coupling a gap in r²SCAN is usually too narrow, so it needn't be nearer the real one than the gap without."], "caution": "Some of these results are doubtful; see the notes after them.", "structure": {"cell": {"a": 4.237, "c": 14.856}, "sites": [["Ra", "4e", 0, 0, 0.3628], ["Pt", "2a", 0, 0, 0], ["H", "4d", 0, 0.5, 0.25], ["H", "4e", 0, 0, 0.1114]], "relaxed_in": "r²SCAN", "starting_structure": "a guess, made by putting other elements into another crystal's structure, with its cell estimated from like compounds, by learned potentials and a fit to DFT's volumes"}, "values": {"refractive_index_at_long_wavelengths": 2.44, "electronic_permittivity": 5.94, "refractive_index_at_589_nm": 2.83, "refractive_index_at_589_nm_by_polarisation": {"across c": 3.0, "along c": 2.47}, "birefringence_at_long_wavelengths": 0.207, "birefringence_at_589_nm": 0.528, "abbe_number": null, "onset_of_direct_absorption_at_1_per_μm_eV": 2.58, "onset_above_band_gap_eV": 0.07, "onset_of_direct_absorption_at_10_per_μm_eV": 2.59, "direct_absorption_at_589_nm_per_μm": 0, "efficiency_of_an_ideal_solar_cell_0.5_μm_thick_by_direct_absorption_percent": 10.7}, "ground_state": {"method": "r²SCAN", "program": "dft", "energy_above_hull_meV_per_atom": 0, "magnetic_order": "none"}, "notes_on_the_results": {"notes": ["Every transition is moved up by 0.39 eV, which makes the least direct gap 2.58 eV, as in HSE06. The band gap in HSE06 is 2.51 eV, and without phonons nothing is absorbed between the two.", "The transition across r²SCAN's least direct gap, at a point near k = (0.53, 0.2, 0.05), is allowed: its Kane energy 2|p|²/m is 2.74 eV, as a mean over polarisations (4.1 across c and 0.00 along c).", "The polarisations' onsets lie close together: their spread, from where one reaches 1 per μm to where all do, is 0.05 eV.", "Up to 10 eV, the mean ε₂, smoothed by 0.1 eV, has peaks of 8.4 at 2.8 eV, 4.6 at 5.9 eV, 4.1 at 7.0 eV and 4.3 at 8.0 eV.", "The mean index rises by 1.0426 from 656 to 486 nm, for an Abbe number of 1.8, which doesn't count, since the crystal absorbs at or near those wavelengths.", "Sunlight (AM1.5G) offers 6.1 mA/cm² above the band gap of 2.51 eV, of which a film 500 nm thick on a mirror, with no reflection at its front, absorbs 5.2 by direct transitions. With only the radiative loss of a perfect absorber with that gap, a film's efficiency would be 10.7%.", "Spin–orbit coupling, which is left out, narrows the least direct gap by 0.24 eV, and may move the onsets by as much."]}, "run_times": {"this_property": ["HSE06 single point with band energies (7 atoms, 64 k-points, bands at 6 k-points): 16 s on 16 vCPUs (Intel Xeon).", "r²SCAN single point with independent-particle optics, 2 runs (7 atoms, 147 k-points): 14 s (1 k-point for the optics, 27 empty bands) and 1.8 min (42 empty bands, k·p interpolation between the k-points) on 4 vCPUs (Intel Xeon).", "Together these used 12 vCPU-minutes."]}}